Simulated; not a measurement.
{"material": "amorphous Zn₆₃Ga₂₂Si₁₅ oxide", "family": "amorphous oxide semiconductors", "design": {"base": "Zn", "second": "Ga", "second_percent": 22, "third": "Si", "third_percent": 15, "fourth": null, "fourth_percent": 0}, "nominal_atomic_percent": {"Ga": 9.73, "O": 55.75, "Si": 6.64, "Zn": 27.88}, "method": "One cell of this glass, which learned potentials quenched from the melt and DFT then relaxed. One cell's values scatter about the glass's. Springs kept the hot anions from pairing. So fast a quench leaves more disorder than a real glass has, and the composition may really crystallise or unmix. VASP then calculated the cells in r²SCAN+rVV10 at one k-point, without spin. A cell counts as relaxed if no force is over 0.15 eV/Å. A learned potential proposes how the ions follow a strain or a field, and directions in which it slides are pinned. That can leave one cell's modulus a fifth too high. The moduli are Voigt's averages, an upper bound. Neighbours are counted within 1.32 times the cation's usual distance to its three nearest anions, and their means are over the cations. The mean bond length averages each kind of bond's median. The formation energy is from the elements' crystals and molecules, whose runs had their own cutoff and k-meshes, with no correction. The electrons' responses are plain r²SCAN's. ε∞ is from our DFT code, by perturbation theory on a 3×3×3 mesh, with the cells as VASP had relaxed them. The ions' part of κ is VASP's, with Born charges from a finite field at one k-point. The spectrum is VASP's, of independent electrons on a 3×3×3 mesh, with the empty bands raised by HSE06's shift. Tauc's line is fitted where α is 30,000 to 200,000 per cm, and no gap is given where it ends well below the cells' lowest transitions. The index is at 633 nm, from our DFT code's ε∞, with that spectrum's dispersion.", "check_against_measurements": {"summary": "Against measurements on dense films and bulk glasses of oxides and oxynitrides, this method's mean error, and its root-mean-square error in a change, were: density 1% low and 5% (45 cases); Young's modulus 18% low and 21% (29 cases); index 1% high and 3% (34 cases); dielectric constant κ 3% low and 37% (76 cases); Tauc gap 13% low and 23% (31 cases, and 1 with no value). Over amorphous materials of all sorts, they were 1% high and 2% for 50 bond lengths, and 1% high and 13% for 53 coordination numbers. No formation energy or thermal conductivity was compared. Those cases had ε∞ from VASP's finite field at one k-point, so the index and κ with our DFT code's ε∞ haven't been compared with measurements.", "properties": {"density": {"bar": "met", "least_change_taken_as_resolved": "12%"}, "Young's modulus": {"bar": "missed, with an error in a change of 21% (23% among films), against a bar of 11% and 64% for predicting no change", "least_change_taken_as_resolved": "26%"}, "refractive index": {"bar": "missed, with an error in a change of 4.1% among films, against a bar of 3.5% and 19% for predicting no change", "least_change_taken_as_resolved": "7%"}, "dielectric constant κ": {"bar": "missed, with an error in a change of 37% (45% among films), against a bar of 15% and 90% for predicting no change", "least_change_taken_as_resolved": "57%"}, "mean bond length": {"bar": "missed, with an error in a change of 2.7% among films, against a bar of 2% and 22% for predicting no change", "least_change_taken_as_resolved": "4%"}, "mean coordination number": {"bar": "missed, with an error in a change of 13% (15% among films), against a bar of 10% and 69% for predicting no change", "least_change_taken_as_resolved": "17%"}}}, "atoms_in_the_cell": {"Ga": 10, "O": 58, "Si": 7, "Zn": 29}, "density_g_per_cm3": 4.714, "youngs_modulus_gpa": 86.348, "mean_coordination": 4.109, "mean_bond_length_angstrom": 1.898, "formation_energy_ev_per_atom": -1.931, "static_dielectric_constant": 9.764, "refractive_index": 1.881, "bulk_modulus_gpa": 80.348, "shear_modulus_gpa": 32.685, "electronic_dielectric_constant": 3.424, "hse06_gap_between_levels_at_gamma_ev": 3.122, "failures": [], "structure_from_the_learned_potential": {"cubic_cell_side_angstrom": 10.977, "positions_angstrom": {"Ga": [[2.67, 7.67, 2.896], [8.121, 8.638, 7.932], [1.097, 2.417, 4.513], [4.239, 4.0, 5.252], [9.844, 5.943, 7.024], [5.027, 7.184, 0.888], [8.445, 9.22, 3.112], [10.555, 2.755, 0.551], [0.762, 0.4, 9.338], [5.661, 7.967, 3.795]], "O": [[6.731, 9.477, 3.789], [5.829, 0.273, 0.305], [0.2, 5.396, 5.942], [0.757, 10.376, 5.624], [3.872, 8.075, 4.246], [8.486, 8.854, 9.738], [10.377, 7.297, 1.13], [3.894, 8.508, 1.572], [1.364, 8.982, 2.401], [0.208, 2.104, 9.791], [3.012, 2.563, 5.444], [7.861, 1.326, 2.849], [1.837, 1.018, 3.501], [10.338, 4.255, 1.676], [5.028, 3.753, 3.678], [2.625, 7.872, 10.044], [8.164, 5.135, 3.134], [0.457, 1.938, 6.237], [10.345, 4.733, 8.415], [6.678, 3.99, 9.348], [7.976, 5.575, 0.013], [1.214, 4.182, 3.95], [10.136, 1.151, 1.336], [2.29, 0.673, 8.341], [0.38, 9.773, 10.211], [7.515, 10.256, 7.356], [8.265, 5.388, 6.343], [5.377, 4.292, 6.716], [5.965, 8.196, 10.661], [5.983, 6.767, 2.398], [8.173, 2.014, 7.709], [9.169, 7.765, 3.924], [9.82, 10.523, 3.387], [1.966, 3.826, 8.199], [3.972, 2.472, 10.024], [1.286, 6.911, 4.119], [3.956, 10.688, 5.701], [4.503, 5.761, 10.833], [9.233, 0.509, 5.783], [2.891, 10.958, 0.418], [6.585, 1.088, 5.884], [2.967, 5.43, 5.496], [1.236, 4.922, 10.356], [10.534, 10.955, 7.911], [1.712, 8.865, 7.729], [2.456, 6.125, 1.889], [6.566, 3.551, 0.961], [1.348, 6.432, 8.215], [9.681, 7.769, 7.439], [1.502, 2.866, 1.054], [6.773, 7.383, 8.156], [10.221, 2.167, 3.768], [3.877, 7.355, 7.755], [8.354, 9.482, 1.338], [4.865, 10.254, 8.652], [4.945, 0.782, 2.868], [6.116, 6.916, 5.251], [8.887, 3.091, 10.542]], "Si": [[7.941, 0.72, 6.72], [0.974, 4.947, 8.755], [10.756, 0.444, 6.354], [2.428, 7.626, 8.45], [9.467, 1.026, 2.795], [7.575, 4.02, 10.707], [1.419, 5.512, 4.93]], "Zn": [[4.236, 0.579, 9.905], [3.714, 1.026, 4.335], [2.493, 10.318, 6.795], [6.691, 3.252, 7.538], [7.485, 7.113, 10.06], [1.307, 4.615, 1.969], [10.871, 8.961, 8.365], [4.93, 4.002, 10.377], [6.483, 0.443, 4.035], [5.143, 8.396, 8.889], [9.65, 2.85, 8.718], [6.444, 5.924, 6.928], [2.59, 6.145, 10.974], [6.299, 1.694, 1.551], [7.074, 9.855, 10.958], [2.288, 2.25, 7.229], [6.234, 4.8, 2.748], [9.208, 5.871, 1.491], [4.516, 10.366, 1.537], [9.387, 3.785, 3.384], [4.042, 7.052, 5.861], [0.824, 10.256, 3.712], [10.854, 7.595, 2.945], [2.126, 1.196, 1.612], [8.04, 6.376, 4.655], [5.356, 10.797, 6.939], [9.859, 8.935, 0.268], [2.177, 3.034, 10.157], [1.979, 9.213, 0.424]]}}, "structure_relaxed_by_dft": {"cubic_cell_side_angstrom": 10.941, "positions_angstrom": {"Ga": [[2.641, 7.642, 2.879], [8.088, 8.665, 7.892], [1.1, 2.389, 4.518], [4.201, 3.998, 5.271], [9.722, 5.875, 7.031], [5.021, 7.158, 0.875], [8.4, 9.142, 3.142], [10.53, 2.727, 0.574], [0.788, 0.36, 9.338], [5.617, 7.948, 3.786]], "O": [[6.69, 9.458, 3.805], [5.824, 0.288, 0.228], [0.076, 5.354, 5.879], [0.821, 10.342, 5.618], [3.826, 8.065, 4.235], [8.498, 8.868, 9.697], [10.334, 7.239, 1.17], [3.883, 8.49, 1.563], [1.338, 8.94, 2.383], [0.246, 2.08, 9.776], [2.984, 2.546, 5.447], [7.85, 1.305, 2.788], [1.855, 1.009, 3.485], [10.28, 4.225, 1.704], [4.957, 3.727, 3.673], [2.647, 7.841, 10.016], [8.094, 5.055, 3.184], [0.439, 1.929, 6.253], [10.287, 4.704, 8.418], [6.736, 4.017, 9.248], [7.98, 5.579, 0.012], [1.187, 4.158, 3.94], [10.153, 1.092, 1.332], [2.307, 0.678, 8.332], [0.393, 9.685, 10.187], [7.458, 10.295, 7.348], [8.098, 5.237, 6.454], [5.33, 4.301, 6.726], [5.965, 8.208, 10.642], [5.956, 6.729, 2.4], [8.246, 2.07, 7.595], [9.083, 7.669, 3.977], [9.796, 10.429, 3.375], [1.956, 3.845, 8.194], [3.967, 2.483, 9.987], [1.261, 6.885, 4.122], [3.997, 10.645, 5.629], [4.516, 5.756, 10.737], [9.234, 0.424, 5.75], [2.872, 10.937, 0.372], [6.609, 1.146, 5.797], [2.887, 5.405, 5.531], [1.198, 4.932, 10.358], [10.515, 10.884, 7.907], [1.734, 8.843, 7.702], [2.503, 6.078, 1.896], [6.554, 3.565, 0.928], [1.303, 6.433, 8.195], [9.61, 7.719, 7.389], [1.508, 2.875, 1.069], [6.741, 7.417, 8.157], [10.196, 2.105, 3.772], [3.873, 7.282, 7.741], [8.31, 9.372, 1.355], [4.739, 10.206, 8.523], [4.923, 0.808, 2.787], [6.065, 6.909, 5.258], [8.874, 3.065, 10.513]], "Si": [[7.945, 0.764, 6.653], [0.945, 4.949, 8.756], [10.748, 0.412, 6.35], [2.426, 7.594, 8.427], [9.453, 0.973, 2.779], [7.576, 4.026, 10.645], [1.352, 5.479, 4.93]], "Zn": [[4.198, 0.593, 9.79], [3.729, 1.053, 4.3], [2.584, 10.295, 6.806], [6.97, 3.518, 7.315], [7.496, 7.131, 10.049], [1.279, 4.623, 1.968], [10.839, 8.878, 8.333], [4.948, 4.03, 10.132], [6.452, 0.468, 3.969], [5.107, 8.397, 8.892], [9.669, 2.788, 8.698], [6.24, 5.998, 6.987], [2.603, 6.103, 10.939], [6.268, 1.716, 1.479], [7.101, 9.862, 10.915], [2.27, 2.262, 7.235], [6.171, 4.741, 2.698], [9.132, 5.841, 1.558], [4.52, 10.336, 1.464], [9.356, 3.729, 3.398], [3.924, 7.059, 5.837], [0.857, 10.222, 3.706], [10.776, 7.558, 2.992], [2.183, 1.218, 1.612], [7.915, 6.274, 4.696], [5.409, 10.76, 6.857], [9.856, 8.896, 0.309], [2.173, 3.017, 10.141], [1.987, 9.178, 0.434]]}}, "run_times": ["r²SCAN response to a field in our DFT code, 4 runs (99 to 104 atoms): 22 to 31 s each on one H100."]}